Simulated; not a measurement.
{"formula": "La2NiBi4", "space_group": "P-4m2", "property": "orbital make-up of the electronic states", "method": {"name": "r²SCAN+rVV10, with Löwdin's projections of the states", "program": "our DFT code", "known_error": "In our tests on 61 crystals, our DFT code and VASP agreed within 0.05 eV on a centre and 1 point on a share nine times in ten, but another choice of orbitals often changes a share by 10 to 60% of itself, and typically moves a centre by 0.1 eV, or by 0.3 for an early metal's d and 0.7 for a metal's p."}, "notes": ["Our DFT code projects the states on free atoms' orbitals, made orthogonal by Löwdin's method, and our own script averages over energy, so counts and shares are approximate.", "A shell's centre is the mean energy of the middle 80% of its filled states, over all its element's atoms, and its marks are the means around their 10% and 90% points. Its count includes its share of the bonds, so a formally empty shell has one too.", "Energies are from the Fermi level, and states are counted down to −12 eV, or −17 for La 5d, Bi 6s and Bi 6p. A shell may have gaps between its marks, so its centre is a mean and needn't be a level. Weight in a distant band can pull a mark far out, and the centre too.", "Densities of states are of both spins, and are converged to about 5%, except beside narrow peaks and in dips. Those at the Fermi level are averaged over about 0.1 eV, so beside a steep edge they take in its tail.", "The rest of the states lies in shells that aren't named, such as most elements' outer s, or in no orbital, as between the atoms. Most metals' empty p shells aren't projected on, so their neighbours' counts and shares take in part of that weight.", "The d shell of La is wide enough to take in part of the neighbours' states, so its weight in the filled states and at the Fermi level can be too high.", "The f shell of La is empty in the free atom, so its count is mixed in from other states, and its weight in the filled states and at the Fermi level depends much on the projection.", "These states are calculated without spin–orbit coupling, which would split Bi 6p."], "values": {"filled_shells": {"La 5d": {"electrons_per_atom": 2.2, "centre_eV": null, "lower_mark_eV": null, "upper_mark_eV": -0.4}, "La 4f": {"electrons_per_atom": 0.2, "centre_eV": -1.33, "lower_mark_eV": -4.4, "upper_mark_eV": -0.2}, "Ni 3d": {"electrons_per_atom": 8.9, "centre_eV": -1.66, "lower_mark_eV": -2.7, "upper_mark_eV": -0.6}, "Bi 6s": {"electrons_per_atom": 1.7, "centre_eV": -10.67, "lower_mark_eV": -11.8, "upper_mark_eV": -7.9}, "Bi 6p": {"electrons_per_atom": 3.4, "centre_eV": -2.27, "lower_mark_eV": -4.3, "upper_mark_eV": -0.6}}, "states_at_the_fermi_level_per_eV_per_atom": 0.51, "mean_states_per_eV_per_atom_in_ranges_from_the_fermi_level": {"−1.5 to 0 eV": 1.02, "−0.3 to 0 eV": 0.58, "0 to 0.3 eV": 0.53, "0 to 1.5 eV": 0.36}, "shares_at_the_fermi_level_percent": {"Bi 6p": 45, "La 5d": 24, "Ni 3d": 21, "La 4f": 5, "Bi 6s": 2, "the rest": 3}, "states_at_the_fermi_level_per_eV_per_atom_of_its_element": {"La 5d": 0.43, "La 4f": 0.094, "Ni 3d": 0.73, "Bi 6s": 0.018, "Bi 6p": 0.4}}, "structure": {"cell": {"a": 4.546, "c": 9.899}, "sites": [["La", "2g", 0, 0.5, 0.2301], ["Ni", "1a", 0, 0, 0], ["Bi", "1c", 0.5, 0.5, 0.5], ["Bi", "1d", 0, 0, 0.5], ["Bi", "2g", 0, 0.5, 0.8744]], "relaxed_in": "r²SCAN+rVV10", "starting_structure": "a calculated one, made by putting other elements into a structure from the Materials Project or the Crystallography Open Database and relaxing it with the learned potential PET-OMat"}, "ground_state": {"method": "r²SCAN+rVV10", "program": "our DFT code", "energy_above_hull_meV_per_atom": 9, "magnetic_order": "none"}, "notes_on_the_results": {"notes": ["Part of La 5d lies far down, among the s bands, which pull its lower mark down to −8.0 eV, and can pull its centre too, which comes out at −2.08 eV, so neither is given as a value.", "Within 1.5 eV of the Fermi level the density of states, per eV and atom and averaged over about 0.1 eV, is highest (1.85) at the lower end of that range. Within 1.5 eV of the Fermi level it is lowest (0.22) at +1.40 eV."]}, "run_times": {"this_property": ["Our DFT code, r²SCAN+rVV10 single point with density of states (7 atoms, 256 k-points, 1,575-point k-mesh for the density of states): 27 s on 16 vCPUs (AMD EPYC)."]}}